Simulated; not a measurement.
{"formula": "NH4VO2(SO4)·3H2O", "space_group": "P2_1", "property": "Seebeck coefficient against doping and temperature", "of": {"carriers": "holes"}, "method": {"name": "Boltzmann equation at a constant relaxation time, on r²SCAN's bands with spin–orbit coupling and without rVV10", "program": "The DFT code and BoltzTraP2 26.3.1", "known_error": "In our only tests with gaps over 1 eV in r²SCAN, on three oxides and TiCoSb, whose gaps reach 2.2 eV, it fell short of all 14 measured coefficients, typically by a third. Our checks add no k-points between the lines that a note describes, so a value can occasionally be off by several times what they show, above all where many bands cross near an edge, as in a supercell."}, "notes": ["Each mass is that of one parabolic band with as many holes and the same conductivity or Seebeck coefficient.", "The values without an axis are for grains of all orientations side by side. In so low a symmetry the axes are the conductivity's principal ones, which are found anew at each doping and temperature.", "While one sign of carrier conducts, the coefficient depends on how the relaxation time changes with energy, and not on its length. The second set of values has scattering in proportion to the density of states, which in doped crystals missed measurements by more, nearly always falling short, and sometimes had the wrong sign.", "Doping only moves the Fermi level in the static crystal's bands, which is crude at 10²¹ per cm³. Phonon drag and polarons are left out, and whether the crystal can be so doped or so heated isn't calculated.", "The remaining notes are on the crystal's structure and ground state.", "In our tests on thirteen oxides of pentavalent V, the gap in r²SCAN was from 13% narrower than the measured one to 30% wider, and more often wider."], "caution": "Some of these results are doubtful; see the notes after them.", "values": {"net_doping_per_cm3": [1e+18, 1e+19, 1e+20, 1e+21], "seebeck_coefficient_microvolt_per_K": {"300 K": [799, 600, 402, 198], "600 K": [839, 641, 442, 243], "900 K": [874, 676, 477, 279]}, "seebeck_coefficient_with_scattering_by_density_of_states_microvolt_per_K": {"300 K": [801, 603, 404, 204], "600 K": [866, 667, 469, 272], "900 K": [905, 707, 509, 311]}, "seebeck_coefficient_by_axis_microvolt_per_K": {"best conducting": {"300 K": [null, null, null, null], "600 K": [null, null, null, null], "900 K": [null, null, null, null]}, "second": {"300 K": [802, 604, 405, 202], "600 K": [844, 645, 447, 248], "900 K": [884, 686, 487, 290]}, "third": {"300 K": [800, 602, 403, 200], "600 K": [865, 666, 468, 271], "900 K": [905, 707, 508, 311]}}, "conductivity_over_relaxation_time_1e18_per_ohm_m_s": {"300 K": [0.00056, 0.0056, 0.055, 0.51], "600 K": [0.00033, 0.0033, 0.033, 0.31], "900 K": [0.00026, 0.0026, 0.026, 0.25]}, "conductivity_over_relaxation_time_by_axis_1e18_per_ohm_m_s": {"best conducting": {"300 K": [null, null, null, null], "600 K": [null, null, null, null], "900 K": [null, null, null, null]}, "second": {"300 K": [0.0005, 0.005, 0.05, 0.46], "600 K": [0.00031, 0.0031, 0.031, 0.29], "900 K": [0.00026, 0.0026, 0.025, 0.25]}, "third": {"300 K": [0.00023, 0.0023, 0.023, 0.21], "600 K": [0.00015, 0.0015, 0.015, 0.15], "900 K": [0.00014, 0.0014, 0.014, 0.14]}}, "fermi_level_below_the_valence_band_top_eV": {"300 K": [-0.21, -0.15, -0.09, -0.02], "600 K": [-0.45, -0.33, -0.21, -0.08], "900 K": [-0.69, -0.51, -0.33, -0.15]}, "conductivity_mass_in_electron_masses": {"300 K": [51, 51, 51, 55], "600 K": [84, 84, 85, 90], "900 K": [110, 110, 110, 110]}, "seebeck_mass_in_electron_masses": {"300 K": [11, 11, 11, 9.4], "600 K": [7.3, 7.3, 7.2, 6.9], "900 K": [6.4, 6.4, 6.3, 6.2]}, "highest_power_factor_over_relaxation_time_1e10_W_per_m_K2_s": {"300 K": 2.0, "600 K": 1.8, "900 K": 2.0}, "doping_at_that_power_factor_per_cm3": {"300 K": 1e+21, "600 K": 1e+21, "900 K": 1e+21}, "seebeck_coefficient_at_that_power_factor_microvolt_per_K": {"300 K": 202, "600 K": 243, "900 K": 279}, "gap_of_these_bands_eV": 3.3}, "structure": {"cell": {"a": 6.178, "b": 9.669, "c": 6.612, "beta": 108.3}, "sites": [["N", "2a", 0.1908, 0.0016, 0.1738], ["H", "2a", 0.0385, 0.1192, 0.6603], ["H", "2a", 0.0696, 0.0027, 0.2502], ["H", "2a", 0.1151, 0.0212, 0.0144], ["H", "2a", 0.1827, 0.6218, 0.2595], ["H", "2a", 0.275, 0.5682, 0.6922], ["H", "2a", 0.267, 0.9056, 0.1914], ["H", "2a", 0.3123, 0.435, 0.8247], ["H", "2a", 0.3086, 0.0774, 0.2343], ["H", "2a", 0.382, 0.6977, 0.0668], ["H", "2a", 0.4698, 0.2083, 0.6978], ["V", "2a", 0.1179, 0.35, 0.3844], ["S", "2a", 0.4213, 0.8591, 0.7274], ["O", "2a", 0.0389, 0.2911, 0.146], ["O", "2a", 0.0564, 0.5627, 0.2754], ["O", "2a", 0.1862, 0.2114, 0.5369], ["O", "2a", 0.1831, 0.8819, 0.5794], ["O", "2a", 0.2119, 0.4754, 0.6931], ["O", "2a", 0.3737, 0.7213, 0.2069], ["O", "2a", 0.4342, 0.4029, 0.407], ["O", "2a", 0.4539, 0.7116, 0.7806], ["O", "2a", 0.4668, 0.9459, 0.9149]], "relaxed_in": "r²SCAN+rVV10", "starting_structure": "a calculated one from the Materials Project"}, "ground_state": {"method": "r²SCAN+rVV10", "program": "dft", "energy_above_hull_meV_per_atom": 10, "magnetic_order": "none"}, "notes_on_the_results": {"notes": ["The holes are so heavy that they may hop rather than move in bands, which the calculation assumes.", "The bands have a gap of 3.30 eV, against a gap of 3.30 eV without spin–orbit coupling.", "Within 0.3 eV of their top, the valence bands have maxima at the zone-boundary point k = (0, 0, 0.5) (one valley), at the zone-boundary point k = (0, 0.5, 0) (one valley, 0.03 eV lower), at the zone-boundary point k = (0.5, 0, −0.5) (one valley, 0.14 eV lower), at the zone-boundary point k = (0.5, 0.5, −0.5) (one valley, 0.19 eV lower) and further off at other points. Here k is in the reciprocal axes of the conventional cell. Valleys with a barrier of under 15 meV between them count as one. Where two bands cross, the interpolation can make the crossing look like a valley.", "The sums count the calculated bands' states within 1.2 eV of the band edges, with BoltzTraP2's limit on the Fermi function's argument (fd._FD_XMAX) set to 60. For the second set, our script finds the mean squared velocity at each energy in bins of 0.005 meV, on up to eight randomly shifted k-meshes.", "BoltzTraP2 interpolated the bands from 504 k-points that symmetry leaves distinct, and misses further points near the edges by about 1 meV. The crystal's lattice planes lie up to 9.7 Å apart, so each k-point near a band edge was put on a line of 16 across the zone, at right angles to those planes. As a check, the sums were repeated with lines of half as many, and with a Fourier series that is smoother from one line to the next, each time with other random shifts. That changes the given tables of Seebeck coefficients and conductivities by 5% or less, with a coefficient's size taken as at least 86 μV/K and at most 500. Any that it changes by over 5%, or doesn't give, is null, as is an axis's coefficient wherever its conductivity is. So is any mass or power factor that rests on one, or itself changes by over 10%, or whose best doping isn't settled.", "The highest power factor is sought among the dopings of 10¹⁷ to 10²¹ per cm³ that give the coefficient the carriers' own sign, and leave the Fermi level within 0.5 eV of the gap. At 600 and 900 K it is still rising at one of those limits."]}, "run_times": {"this_property": ["r²SCAN single point (44 atoms, 24 k-points): 18 s on 4 vCPUs (AMD EPYC).", "r²SCAN single point (44 atoms, 100 k-points): 43 s on 16 vCPUs (Intel Xeon).", "r²SCAN single point with band energies, 3 runs (44 atoms, 24 k-points): from 14 s (bands at 20 k-points) to 28 s (bands at 88 k-points) on 16 vCPUs (AMD EPYC), summing to 57 s.", "r²SCAN+SOC single point with band energies, 2 runs (44 atoms, 24 k-points): 83 s (bands at 39 k-points) and 2.1 min (bands at 125 k-points) on 16 vCPUs (Intel Xeon).", "r²SCAN+SOC single point with band energies, 2 runs (44 atoms, 24 k-points, bands at 193 k-points): 3.4 to 6.2 min each on 16 vCPUs (Intel Xeon).", "BoltzTraP2, band interpolation and Boltzmann transport, 3 runs (44 atoms, 38 bands): from 32 s (280 irreducible k-points) to 38 s (504 irreducible k-points) on 4 vCPUs (AMD EPYC), summing to 1.7 min.", "BoltzTraP2, band interpolation and search for valleys (44 atoms, 38 bands, 124 irreducible k-points): 2 s on 4 vCPUs (AMD EPYC).", "Together these used 4.1 vCPU-hours."]}}